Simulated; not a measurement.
{"formula": "HfNbTe4", "space_group": "C2/m", "property": "relaxed structure and formation energy", "method": {"name": "r²SCAN+rVV10", "program": "dft", "known_error": "On layered crystals in our tests, it missed measured formation enthalpies by 0.08 eV per atom and volumes by 1.9% on average. Its competing phases and elements may have used any of our builds. Put on one zero, their energies agreed within 0.13 meV per atom in nine of ten, but about one magnetic run in fifty ended in another state."}, "notes": ["A learned potential took the relaxation's first steps, and DFT finished it. No distortion of lower symmetry was looked for, except any that an order of spins or orbitals brings, so the crystal may be unstable against one.", "The values with spin–orbit coupling rest on a further run, with no atom moved and the spins started along c. All the others leave it out.", "The hull is built from a list of measured and predicted phases of these elements, in the same method. Most of those were relaxed by a learned potential and then loosely by DFT, which in a few left the potential's cell as it was.", "In our tests the cohesive energies of 22 transition metals missed by 0.4 eV per atom on average, and a compound carries its elements' errors in proportion.", "The states at the Fermi level are averaged over about 0.1 eV.", "A label such as Te1 counts that element's sites, in the structure's order.", "The formation energy is relative to hcp Hf, bcc Nb and trigonal Te.", "Our list of phases has no other structure of this formula, so none was compared."], "caution": "Some of these results are doubtful; see the notes after them.", "values": {"formation_energy_eV_per_atom": -0.714, "energy_above_hull_meV_per_atom": 50, "cohesive_energy_eV_per_atom": 4.63, "band_gap_eV": 0.0, "states_at_fermi_level_per_eV_per_atom": 0.52, "unenhanced_sommerfeld_coefficient_mJ_per_K2_per_mol_of_atoms": 1.22, "density_g_per_cm3": 7.53, "volume_Å3_per_atom": 28.74, "magnetic_order": "ferromagnetic", "kind_of_order_is_decided_in_this_method": false, "net_moment_μB_per_formula_unit": 0.51, "formation_energy_with_spin_orbit_eV_per_atom": -0.711, "band_gap_with_spin_orbit_eV": 0.0, "states_at_fermi_level_with_spin_orbit_per_eV_per_atom": 0.52, "dimensions_of_bonding": 2, "is_polar": false, "nearest_neighbours_Å": {"Nb–Te": 2.82, "Hf–Te": 2.86}, "neighbours": {"Hf": "6 Te at 2.86 Å [HfTe₆ octahedron, angles 84 to 96°]", "Nb": "6 Te (4 at 2.82 and 2 at 2.83 Å) [NbTe₆ octahedron, angles 84 to 96°]", "Te1": "2 Nb at 2.82 Å and 1 Hf at 2.86 Å", "Te2": "1 Nb at 2.83 Å and 2 Hf at 2.86 Å"}, "shortest_distances_of_other_pairs_Å": {"Hf–Hf": 3.82, "Nb–Nb": 3.82, "Hf–Nb": 3.83}, "lowest_mixture_of_other_formulas": [{"formula": "HfTe2", "space_group": "P-3m1", "share_of_atoms": 0.5, "formation_energy_eV_per_atom": -0.981, "structure_is_from": "the Materials Project"}, {"formula": "NbTe2", "space_group": "C2/m", "share_of_atoms": 0.5, "formation_energy_eV_per_atom": -0.547, "structure_is_from": "the Materials Project"}], "energy_above_that_mixture_meV_per_atom": 50}, "structure": {"cell": {"a": 15.139, "b": 3.817, "c": 6.637, "beta": 115.93}, "sites": [["Hf", "2a", 0, 0, 0], ["Nb", "2d", 0, 0.5, 0.5], ["Te", "4i", 0.1306, 0, 0.7934], ["Te", "4i", 0.3681, 0, 0.6977]], "relaxed_in": "r²SCAN+rVV10", "before_relaxation": {"source": "a guess, made by putting other elements into a structure that a learned potential had relaxed, and scaling its cell", "space_group": "C2/m", "cell": {"a": 15.827, "b": 3.767, "c": 6.562, "beta": 114.36}, "sites": [["Hf", "2a", 0, 0, 0], ["Nb", "2d", 0, 0.5, 0.5], ["Te", "4i", 0.1256, 0, 0.7854], ["Te", "4i", 0.3724, 0, 0.6999]]}}, "notes_on_the_results": {"notes": ["Through its 6 Te, Hf shares edges with 2 Hf and 4 Nb. Through its 6 Te, Nb shares edges with 4 Hf and 2 Nb.", "The strongest bonds, judged by their lengths, form layers, and the shortest contact between those is Te–Te at 3.89 Å.", "The magnetic order is undecided, since the lowest states are too close to rank with confidence. DFT often gives a metal weak moments that the real one lacks, so this one's may not be real."]}, "run_times": {"relaxation_and_ground_state": ["The learned potential PET-MAD, first guess at the structure, which DFT may not use (6 atoms): 13 s on 4 vCPUs (AMD EPYC).", "r²SCAN+rVV10 single point, 3 runs (6 atoms): from 11 s (48 k-points, spin-polarised) to 21 s (192 k-points, light settings) on 4 vCPUs, summing to 52 s.", "r²SCAN+rVV10 single point, 13 runs (spin-polarised, light settings): from 6 s (6 atoms, 192 k-points) to 69 s (24 atoms, 60 k-points) on 16 vCPUs, summing to 3.5 min.", "r²SCAN+rVV10 relaxation, 12 runs: from 14 s (6 atoms, 240 k-points, 8 steps) to 2.0 min (12 atoms, 135 k-points, spin-polarised, 8 steps) on 16 vCPUs (AMD EPYC), summing to 8.6 min.", "r²SCAN+rVV10 single point with band energies (6 atoms, 512 k-points, bands at 372 k-points, spin-polarised): 26 s on 16 vCPUs (AMD EPYC).", "r²SCAN+rVV10 single point with density of states (6 atoms, 135 k-points, 1,080-point k-mesh for the density of states, spin-polarised): 11 s on 16 vCPUs (AMD EPYC).", "r²SCAN+rVV10+SOC single point with density of states (6 atoms, 135 k-points, 1,080-point k-mesh for the density of states): 41 s on 16 vCPUs (AMD EPYC).", "Together these used 3.6 vCPU-hours."]}}